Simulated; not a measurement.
{"formula": "LaIr4Se8", "space_group": "R-3m", "property": "Bader charges", "method": {"name": "r²SCAN, with Bader's analysis of the density", "program": "our DFT code", "known_error": "In our tests on over 100 crystals, our DFT code's and VASP's mean charges of an element differed by 0.01 e in the median, and by about 0.3 e at most, in perchlorates, where our DFT code's match a calculation with all the electrons."}, "notes": ["Sites are numbered by element in the order of the structure's list, and are given only where an element's atoms differ by 0.05 e or more.", "A Bader charge is not an oxidation state: in a salt it's usually smaller, and in an alloy it also counts how the atoms share the space.", "Our own script averages the atoms' charges, and gives any maximum of the density on a bond between two like atoms of a non-metal or metalloid to those atoms.", "Electrons between the atoms, as in an electride, count as an atom's unless the density has a maximum there.", "The values leave out spin–orbit coupling."], "structure": {"cell": {"a": 7.572, "c": 18.623}, "sites": [["La", "3a", 0, 0, 0], ["Ir", "3b", 0, 0, 0.5], ["Ir", "9d", 0.5, 0, 0.5], ["Se", "6c", 0, 0, 0.2346], ["Se", "18h", 0.1629, 0.8371, 0.566]], "relaxed_in": "r²SCAN", "starting_structure": "a calculated one from the Alexandria database"}, "values": {"mean_charges_e": {"La": 1.81, "Ir": 0.25, "Se": -0.35}, "charges_of_unlike_sites_e": {"Ir1": 0.34, "Ir2": 0.22, "Se1": -0.24, "Se2": -0.39}, "mean_basin_volumes_Å3": {"La": 21.5, "Ir": 18.0, "Se": 26.7}}, "ground_state": {"method": "r²SCAN", "program": "our DFT code", "energy_above_hull_meV_per_atom": 101, "magnetic_order": "none"}, "notes_on_the_results": {"notes": ["The remaining notes are on the crystal's structure and ground state.", "The ground state's Fermi level lies about 0.2 eV below a gap of about 1.1 eV, with 1 hole between them for every 13 atoms."]}, "run_times": {"this_property": ["Our DFT code, r²SCAN single point with Bader charges (13 atoms, 7×7×7 k-mesh): 76 s on 4 vCPUs (Intel Xeon)."]}}